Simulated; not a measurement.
{"film": "amorphous In–Ga oxide (In:Ga = 1:2)", "defect": "one H in an oxygen vacancy", "method": "Plane-wave PAW DFT in VASP 6.6.1, with the potentials In_d, Ga_d_GW, Zn, O and H, at 450 eV, in a periodic amorphous cell of about 72 metal atoms, made self-consistent at the one k-point (¼, ¼, ¼). Each run begins with a rough one in PBEsol, which in a charged cell gives a BRMIX warning, as it starts from neutral atoms. Every run is a single point at a structure that r²SCAN relaxed in our DFT code, in a cell that a learned potential had quenched. A defect's structure is a minimum from a search about one site. It needn't be the lowest there, nor its charge the stable one. The cell has one defect for about 100 O, and a uniform background cancels any charge. Its O are matched to the perfect film's by the least movement, which also names any vacant site, and a distance from the defect is from the nearest of that site and its H. r²SCAN and LAK are meta-GGAs, and HSE06 is a screened hybrid. A quadrupole coupling, as NMR sees it, is C_Q = eQV_zz/h, where V_zz is the largest principal value in size of the electric field gradient at the nucleus, with the atoms at rest and no spin. η is that tensor's asymmetry, from 0 to 1, and near 1 the sign of C_Q means little. Q is 2.85783 for ²H, −25.58 for ¹⁷O, 772 for ¹¹⁵In, 107 for ⁷¹Ga and 122 for ⁶⁷Zn, in mb (Pyykkö, Mol. Phys. 116, 1328, 2018), the last good to 8%. The cores are frozen, so their polarisation is left out. The atoms described are any H, any hydroxyl's O, the nearest metal to any H on metal and, where electrons are trapped, the nearby metal or pair of metals whose spheres gain most s electrons in r²SCAN. Beside an H, those must also match the metals that hold the electrons in our DFT code. If that leaves no O or no metal, the most changed one is added, which is that within 4 Å whose 1s level the defect moves most, up or down. In, Ga and Zn count as bonded to O within 2.65, 2.35 and 2.5 Å, and to H within 2.45, 2.2 and 2.25, and H to O within 1.3.", "film's_making": "The film is modelled by 8 cubic, periodic and stoichiometric cells of 180 atoms, with no surface and no hydrogen of their own. A learned potential cooled each from a melt, at 10 K/ps from 1,900 to 700 K, at no pressure. r²SCAN relaxed the cells to zero pressure, though a cube keeps a shear stress of about 1 GPa, and aged them: it put a vacancy (neutral, and +2) or a proton at each O, or a hydride beside each metal atom, relaxed, undid that and relaxed again, and kept any form that was over 0.04 eV lower with no O–O or metal–metal bond. A wider search can still find lower ones. A sputtered or ALD film isn't made so, and its structure may differ.", "known_errors": "Against PySCF's r²SCAN with all electrons in 11 small molecules, the gradients at In, Ga and Zn were on average 10 to 12% too small with the usual potentials, and 2 to 4% with semicore ones, which free the next s and p shells. With either they were about 4% too small at O, and 3% too large at H. In four cells of amorphous InGaZnO₄, semicore potentials raised In's by 10%, Ga's by 9% and Zn's by 4%. No value here is corrected for that. In five defects' cells with the usual potentials, a cutoff of 600 eV or four k-points moved an element's in r²SCAN by under 1% on average. No larger cell was tried, and no second code has repeated a film.", "lab_check": "Against seven measured couplings of Zn, Ga and O in crystalline oxides and hydroxides, r²SCAN's median miss was 20%, which misses our bar of 15%, LAK's 20% and HSE06's 18%. r²SCAN's were 20 to 26% too small at three Ga, 43% at the one Zn, and up to 17% too large at three O. With semicore potentials, which we tried afterwards, its median miss was 18%. We found none at In or H, or in a film.", "series": "Quadrupole couplings: single H atoms in oxygen vacancies in amorphous In–Ga oxide (In:Ga = 1:2)", "cell": {"name": "cell 7, site 89", "atoms_with_no_defect": "In24 Ga48 O108", "side_Å": 13.11, "film's_density_g/cm³": 5.82}, "charge": "+1", "hydrogen_is": "H on metal", "metals_about_the_vacant_site_in_the_perfect_film": "Ga3", "atoms_within_4_Å_of_the_defect_or_described_below,_by_their_numbers_in_this_cell,_xyz_in_Å": "the vacant site: -0.09 0.38 -0.01; H 179: 0.00 0.00 0.00; Ga 70: 1.48 0.20 -0.66; Ga 44: -1.02 -1.03 -0.97; Ga 41: -1.78 1.46 0.86; O 114: -2.21 -0.30 0.45; O 131: 2.00 0.93 1.12; O 73: 0.41 -0.84 -2.32; O 162: -0.63 1.67 2.22; O 119: 1.67 1.63 -1.72; O 125: -1.91 2.33 -0.81; O 76: -0.72 -2.74 -0.38; O 108: -0.26 -1.58 2.44; O 100: 2.47 -1.37 -0.91; In 23: 0.72 0.12 3.11; O 143: -2.17 -0.34 -2.34; In 9: 0.38 -3.26 1.48; Ga 65: -2.96 1.41 -2.09; Ga 69: 1.71 -2.26 -2.61; Ga 37: 2.33 2.71 1.91; O 173: 0.07 4.16 -0.84; Ga 27: -3.30 -1.13 1.69", "about_this_form": ["The film doesn't go back once this defect is undone, so its changes include a lasting rearrangement."], "nuclei": [{"nucleus": "²H of atom 179", "is": "an H on metal", "neighbours_(and_how_many_O_each_metal_has)": "Ga at 1.63 Å (4 O), Ga at 1.74 Å (4 O); nearest O at 2.28 and 2.47 Å", "C_Q_MHz": {"r²SCAN": 0.063, "LAK": 0.066, "HSE06": 0.064}, "η": {"r²SCAN": 0.67, "LAK": 0.68, "HSE06": 0.68}}, {"nucleus": "¹⁷O of atom 114", "is": "the most changed O within 4 Å", "neighbours_(and_how_many_O_each_metal_has)": "Ga at 1.84 Å (4 O), Ga at 1.86 Å (4 O), Ga at 1.99 Å (4 O); H at 2.28 Å", "from_the_defect_Å": 2.28, "in_the_perfect_film": "Ga at 1.84 Å (4 O), Ga at 1.89 Å (5 O), Ga at 2.11 Å (5 O)", "moved_from_there_Å": 0.28, "in_the_perfect_film_in_r²SCAN": {"C_Q_MHz": 4.5, "η": 0.64}, "C_Q_MHz": {"r²SCAN": 6.21, "LAK": 5.9, "HSE06": 6.37}, "η": {"r²SCAN": 0.21, "LAK": 0.2, "HSE06": 0.21}}, {"nucleus": "⁷¹Ga of atom 70", "is": "the nearest metal to an H on metal", "neighbours": "O at 1.79, 1.87, 1.99 and 2.24 Å; H at 1.63 Å; nearest metal Ga at 2.80 Å", "from_the_defect_Å": 1.63, "in_the_perfect_film": "O at 1.82, 1.83, 1.86 and 1.86 Å; nearest metal Ga at 3.13 Å", "moved_from_there_Å": 0.59, "in_the_perfect_film_in_r²SCAN": {"C_Q_MHz": 12.4, "η": 0.87}, "C_Q_MHz": {"r²SCAN": 20.7, "LAK": 20.8, "HSE06": 21.1}, "η": {"r²SCAN": 0.88, "LAK": 0.89, "HSE06": 0.91}}], "other_atoms_within_4_Å": {"columns": "the atom (and its neighbours), its distance from the defect in Å, C_Q in MHz in the perfect film in r²SCAN, the same here in r²SCAN, LAK and HSE06, and η here in r²SCAN", "rows": ["Ga 44 (4 O and 1 H, was 5 O) 1.74 14.9 15.1 14.9 15.7 0.95", "Ga 41 (4 O, was 5 O) 2.19 12.5 -17.0 -17.2 -17.8 0.54", "O 131 (In2Ga2, was InGa2) 2.43 4.49 -2.56 -2.46 -2.62 0.78", "O 73 (InGa3, was InGa2) 2.50 -3.65 2.04 1.91 2.18 0.81", "O 162 (InGa2) 2.63 5.45 5.44 5.11 5.63 0.81", "O 119 (InGa2) 2.75 4.76 5.12 4.75 5.33 0.46", "O 125 (Ga3) 2.79 6.66 6.66 6.31 6.81 0.08", "O 76 (InGa2) 2.86 4.04 4.64 4.35 4.85 0.60", "O 108 (In3) 2.92 5.62 5.55 5.24 5.72 0.72", "O 100 (Ga3, was InGa2) 2.97 -4.12 4.58 4.27 4.79 0.73", "In 23 (6 O, was 5 O) 3.19 -288 292 291 307 0.96", "O 143 (In2Ga2) 3.21 3.23 -2.93 -2.87 -2.94 0.62", "In 9 (5 O) 3.60 -258 304 302 323 0.80", "Ga 65 (4 O) 3.70 -14.8 -18.7 -18.5 -19.4 0.29", "Ga 69 (5 O, was 4 O) 3.85 -23.0 -14.9 -15.1 -15.5 0.76", "Ga 37 (5 O, was 4 O) 3.86 -23.3 -18.3 -18.5 -18.9 0.91", "O 173 (InGa2) 3.87 4.29 5.30 4.95 5.45 0.12", "Ga 27 (4 O) 3.87 15.5 -17.0 -17.1 -17.6 0.43"]}, "run_times": ["r²SCAN ground state, with core levels and field gradients, in VASP, 2 runs (180 atoms): 566 s each on 16 vCPUs (AMD EPYC, Intel Xeon).", "LAK ground state, with core levels and field gradients, in VASP (180 atoms): 1,110 s on 16 vCPUs (AMD EPYC).", "HSE06 ground state, with core levels and field gradients, in VASP (180 atoms): 4,350 s on 16 vCPUs (AMD EPYC)."]}